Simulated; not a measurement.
{"formula": "NbCrCo", "space_group": "Amm2", "property": "magnetic moments under pressure", "method": {"name": "r²SCAN, from cells of slightly less and more volume with the shape and atoms relaxed, at 0 K", "program": "dft", "known_error": "In our tests of r²SCAN on three strongly magnetic metals, the net moment's fall with pressure was within 12% of the measured one in two of them, but three times too small in YFe₂, and in 29 crystals whose d ln m/d ln V was 1 or more, another meta-GGA found no magnetic order in half, and typically differed by a factor of two in the rest."}, "notes": ["The remaining notes are on the crystal's structure and ground state.", "r²SCAN puts the magnetic metals Cr, Fe and Co too low in energy beside many of their compounds, so one that has been made can seem unstable, most of all where that element is among its competing phases.", "r²SCAN can give a metal moments that are too large, or that the real one lacks, and can choose the wrong order."], "caution": "Some of these results are doubtful; see the notes after them.", "structure": {"cell": {"a": 7.981, "b": 4.808, "c": 8.348}, "sites": [["Nb", "4c", 0.191, 0, 0], ["Nb", "4c", 0.3155, 0, 0.332], ["Cr", "2a", 0, 0, 0.4953], ["Cr", "2b", 0.5, 0, 0.8294], ["Cr", "4d", 0, 0.244, 0.2509], ["Co", "4c", 0.2502, 0, 0.6645], ["Co", "4e", 0.5, 0.246, 0.0797]], "relaxed_in": "r²SCAN", "starting_structure": "a calculated one, made by putting other elements into a structure from the Materials Project or the Crystallography Open Database and relaxing it with the learned potential PET-OMat"}, "values": {"log_moment_slope_with_log_volume": 3.36, "hydrostatic_bulk_modulus_GPa": 200}, "ground_state": {"method": "r²SCAN", "program": "dft", "energy_above_hull_meV_per_atom": 121, "magnetic_order": "ferromagnetic", "kind_of_order_is_decided_in_this_method": false}, "notes_on_the_results": {"notes": ["With 2% less and more volume (steps of 0.02 in ln V), and the shape and atoms relaxed, in the same magnetic order, the pressure changes by +4.16 and −3.84 GPa, which is a bulk modulus of 200 GPa. Each 1% of volume changes a by 0.26%, b by 0.28% and c by 0.46%.", "The integral of the spin density's size, which is 0.83 μB per atom, changes by −6.65% when squeezed and by +6.79% when stretched, so d ln m/d ln V is 3.36. The net moment changes by −0.099 and +0.075 μB per formula unit.", "Its elastic constants didn't settle whether the structure is mechanically stable, and these results are for it with its symmetry kept.", "The remaining notes are on the crystal's structure and ground state.", "The magnetic order is undecided, since the lowest states are too close to rank with confidence."]}, "run_times": {"this_property": ["r²SCAN relaxation in a fixed cell, 8 runs (12 atoms, 600 k-points, spin-polarised): from 48 s (2 steps) to 3.7 min (4 steps) on 16 vCPUs, summing to 15 min."]}}